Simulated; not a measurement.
{"step": "Ti(CH3)2Cp2* → Ti(CH2)(CH3)Cp2* + H*", "covered_by": "CH3*, 14 in the cell, or 7.7 a nm²", "abbreviations": {"Cp": "cyclopentadienyl, C5H5"}, "face": "C54-TiSi₂(111)", "about": "Part of a network of reactions for the thermal atomic layer deposition of TiSi2 on itself. The slab was cut from the crystal at rev-vdW-DF2's lattice (a = 4.805, b = 8.267, c = 8.541 Å), and is 6.9 Å thick, with its lowest 42% of atoms held and Si outermost. In rev-vdW-DF2 it had the lowest surface energy of 26 endings of 9 low-index faces that aren't polar, each in its smallest cell, at chemical potentials midway between those of the film's equilibria with its two neighbouring solids. In rev-vdW-DF2's tests of this slab with Cl, CO and an adatom, a finer k-mesh than the energies' moved an energy of adsorption by up to 0.01 eV (1.1%), a wider cell (where the site was the same) by 0.006 eV (0.5%), and more held layers by 0.04 eV (3.5%), where the percentages are of those energies' mean size. The film is taken to be this form of the crystal, though it may grow in another, or be amorphous.", "method": "Plane-wave PAW DFT in our DFT code. rev-vdW-DF2 made the structures and vibrations, from starts that learned potentials proposed, and r²SCAN+rVV10, optB88-vdW and RPBE are single points on those structures. optB88-vdW is close kin to rev-vdW-DF2, so their agreement shows little. RPBE has no dispersion, so it binds large fragments too weakly, to the slab and to each other. A star marks what is adsorbed. Energies are electronic, with no zero-point energy unless they say so. PET-MAD ran with D3 dispersion. The slab is Ti32Si64, with its lowest 40 atoms held, in a cell of 1.82 nm² by 27.5 Å, with a dipole correction. Its k-mesh is 2×2 shifted for structures and 2×2 shifted for energies, which are extrapolated from a Gaussian smearing of 0.2 eV. Each energy had a search for lower electronic states. rev-vdW-DF2's also tested for a magnet, and the other methods have spin only where it found one. In a bond or a structure the slab's atoms are marked (s) and the layer's (l), and z is from the slab's highest atom under the layer alone. Atoms count as bonded within 1.22 times the sum of their covalent radii plus 0.1 Å, and hollows of different stacking aren't told apart. Wavenumbers are with the slab held still, so by the reduced mass the stretch of a bond to one of its atoms is too low, by up to about half where that atom is much the lighter. The layer is held still too, so the stretch of a heavy atom's bond to one of its light atoms can be several times too low. The layer's copies are spectators, and whatever the equation names is added to them. Every structure has that same count, which stay whole on the slab but are arranged anew, and its energy is taken against the layer alone, as its own search arranged it, which needn't be the lowest way. What is added can squeeze the spectators into the rest of a small cell, which can cost more than on a wide face at this coverage. Only a metal atom that is added, bare or in a complex, may bond to spectators, and not if one of its ligands is their like. Any other bond to one counts as another species, and so as another step. Whether such a layer would form, or last at a process's temperature, isn't tested here. Each reactant and product is at its lowest found, in a cell of its own with the whole layer. But Ti(CH3)2Cp2* was sought by landing the free molecule, so a lower form may lie behind a barrier. A path may pass through such a form, and the values still count from the given one.", "the_layer_alone_in_rev-vdW-DF2": {"copies_by_their_bonds": {"C to 1 Si": 12, "C to 1 Si; H to 1 Ti": 2}, "it_rebuilds_the_face": "It moves atoms of the slab by up to about 0.9 Å."}, "search": "The learned potential PET-MAD began 18 scans and 40 guesses with the bonds half made, tried tops in 112 further arrangements of the spectators, and refined the lowest.", "known_errors": ["Against 15 barriers of small molecules on Ru, Rh, Ir and NiAl, derived from measurements (three are those of functionals that match molecular beams, one of them RPBE), the mean absolute error was 0.41 eV (46% of the mean size) in rev-vdW-DF2, 0.50 (55%) in r²SCAN+rVV10, 0.35 (39%) in optB88-vdW and 0.16 (18%) in RPBE. On average rev-vdW-DF2 put the 7 from the gas 0.56 eV (77%) too low, the 5 splittings on the surface 0.29 eV (31%) too low and the 3 recombinations 0.28 eV (22%) too high. In rev-vdW-DF2, 29 differences between them of over 0.2 eV (0.87 on average) were 58% off, and 86% had the right sign. So rev-vdW-DF2 missed our pass mark (0.2 eV and 25%, with differences under 50% off and 85% right in sign). RPBE met it. Trends between faces are barely tested. No measured case had a halogen, a precursor or a large ligand, or was on Mo or a silicide.", "In all 26 whole reactions that were checked against tabulated enthalpies (of metal halides, carbonyls and RuO₄), all four methods put the way from the gaseous precursor to the film too far uphill, by a mean 1.6 to 1.9 eV a molecule (47% to 57% of the mean size). Their spread doesn't show this error, and how it's shared among the steps is unknown.", "That check is of clean faces. Among spectators only two values were checked, water's binding among O on Ru and CO's barrier to burning among O on Rh (with 0.44 of a layer, against the measured 0.5), and the mean absolute error was 0.18 eV (20% of the mean size) in rev-vdW-DF2, 0.33 (37%) in r²SCAN+rVV10, 0.18 (21%) in optB88-vdW and 0.27 (30%) in RPBE. These are too few for a pass.", "A lower arrangement may exist. A fragment that is no step's reactant has seldom had such a start.", "Of 161 random states and tops on covered faces, a search twice as long from another seed found one lower by over 0.1 eV for 29 (18%), by 1.12 eV at most, and only a higher one for 25. It found one for 1 of the 2 that had none.", "In 14 random cases with no spin in the narrower cells, VASP's r²SCAN+rVV10 gave the saddles' heights over their two ends within 0.008 eV of this program's on average (1.0% of their mean size), and 0.04 eV at worst."], "outcome": "Its barrier is unknown, which doesn't show that the step is slow. At the top that was found, a spectator had reacted or been pushed off, or an atom of the slab had left its site. That may mean that the layer leaves it no room or reacts with it, or only that the search failed.", "notes_on_the_results": {"doubts": ["Ti(CH3)2Cp2*, with the layer, moves an atom of the slab by about 0.88 Å, so it doesn't simply lie on the face as that was cut."]}, "run_times": ["a search for a fragment's layers with the learned potential PET-MAD (224 atoms): 9,991 s on 16 vCPUs (Intel Xeon).", "anneals by molecular dynamics, and relaxations with a learned potential, and not DFT (152 atoms): 114 s on one shared H100.", "relaxations with a learned potential, and not DFT (152 atoms): 2 s on one shared H100.", "rev-vdW-DF2 relaxation of a slab in our DFT code, 4 runs (152 atoms): 168 to 230 s each on 16 vCPUs (AMD EPYC, Intel Xeon).", "rev-vdW-DF2 single point on a slab in our DFT code, with a search for lower electronic states, 4 runs (152 to 181 atoms): 94 to 373 s each on 16 vCPUs (AMD EPYC, Intel Xeon).", "a search for a fragment's poses with the learned potential PET-MAD (125 atoms): 930 s on 16 vCPUs (AMD EPYC).", "a search for a step's saddles with the learned potential PET-MAD, 2 runs (125 to 181 atoms): 4,407 to 4,571 s each on 16 vCPUs (AMD EPYC, Intel Xeon).", "a search for a fragment's poses among spectators with the learned potential PET-MAD (181 atoms): 2,405 s on 16 vCPUs (Intel Xeon).", "rev-vdW-DF2 search for a saddle and its ends in our DFT code, with the learned potential PET-MAD choosing the steps (181 atoms): 4,547 s on 16 vCPUs (Intel Xeon).", "r²SCAN+rVV10 single point on a slab in our DFT code, with a search for lower electronic states, 2 runs (152 to 181 atoms): 127 to 285 s each on 16 vCPUs (AMD EPYC).", "optB88-vdW single point on a slab in our DFT code, with a search for lower electronic states, 2 runs (152 to 181 atoms): 63 to 73 s each on 16 vCPUs (AMD EPYC, Intel Xeon).", "RPBE single point on a slab in our DFT code, with a search for lower electronic states, 2 runs (152 to 181 atoms): 47 to 84 s each on 16 vCPUs (AMD EPYC, Intel Xeon).", "rev-vdW-DF2 force constants of an adsorbate by finite differences in our DFT code, 5 runs (181 atoms): 945 to 1,714 s each on 16 vCPUs (AMD EPYC, Intel Xeon)."]}